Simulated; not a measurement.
{"formula": "KVO3", "space_group": "P2_1/m", "property": "refractive index and optical absorption", "method": {"name": "r²SCAN by independent particles, moved to HSE06's gap, without excitons, local fields, phonons or spin–orbit coupling", "program": "dft", "known_error": "In our tests on 54 crystals with direct gaps over 1.2 eV, it missed the refractive index measured below the gap by 3% on average, while Abbe numbers were about a quarter too high, and absorption near the edge was often only half the measured."}, "notes": ["The onsets share the error of HSE06's gap. In our tests on 35 oxides of early transition metals to which it gave over 4 eV, HSE06's gap was always wider than the measured one, mostly an edge of absorption, by 1.0 eV on average.", "Coordinates of k are in the reciprocal axes of the conventional cell.", "The remaining notes are on the crystal's structure and ground state.", "In a chromate or an alkali metal's vanadate, the gap in r²SCAN can be too wide, as four were by 15 to 23% in our tests."], "structure": {"cell": {"a": 5.74, "b": 5.138, "c": 6.802, "beta": 111.52}, "sites": [["K", "2e", 0.0664, 0.25, 0.2608], ["V", "2e", 0.4126, 0.25, 0.92], ["O", "2e", 0.2011, 0.25, 0.6813], ["O", "4f", 0.3296, 0.5054, 0.062]], "relaxed_in": "r²SCAN", "starting_structure": "a calculated one from the Alexandria database"}, "values": {"refractive_index_at_long_wavelengths": 1.78, "electronic_permittivity": 3.16, "refractive_index_at_589_nm": 1.83, "refractive_index_at_589_nm_by_polarisation": {"at 15° from a": 1.7, "at 36° from c": 1.85, "along b": 1.92}, "birefringence_at_long_wavelengths": 0.19, "birefringence_at_589_nm": 0.221, "abbe_number": 22, "onset_of_direct_absorption_at_1_per_μm_eV": 4.26, "onset_above_band_gap_eV": 0.17, "onset_of_direct_absorption_at_10_per_μm_eV": 4.47, "direct_absorption_at_589_nm_per_μm": 0, "efficiency_of_an_ideal_solar_cell_0.5_μm_thick_by_direct_absorption_percent": 0.0}, "measured": ["Measured on KVO3 (Pbcm): refractive index 1.72 (at 589 nm, least principal value).", "Measured on KVO3 (Pbcm): refractive index 1.842 (at 589 nm, middle principal value).", "Measured on KVO3 (Pbcm): refractive index 1.901 (at 589 nm, greatest principal value).", "Measured on KVO3 (Pbcm): size of the birefringence 0.142."], "ground_state": {"method": "r²SCAN", "program": "dft", "energy_above_hull_meV_per_atom": 32, "magnetic_order": "none"}, "notes_on_the_results": {"notes": ["Every transition is moved up by 1.25 eV, which makes the least direct gap 4.11 eV, as in HSE06. The band gap in HSE06 is 4.09 eV, and without phonons nothing is absorbed between the two.", "The transition across r²SCAN's least direct gap, at the zone-boundary point k = (0.5, 0, 0), is forbidden or nearly so: its Kane energy 2|p|²/m is under 0.01 eV. No transition at that point up to 3.0 eV higher has a mean Kane energy of 1 eV.", "Some polarisation reaches 1 per μm at 4.24 eV, and at 4.69 eV all of them do, a spread of 0.44 eV. The first polarisation lies along b and the last at 55° from a, 90° apart.", "Up to 11 eV, the mean ε₂, smoothed by 0.1 eV, has 7 peaks, of which the lowest in energy and the most prominent are 2.5 at 4.8 eV, 5.0 at 6.4 eV, 4.3 at 8.3 eV and 3.5 at 9.3 eV.", "The remaining notes are on the crystal's structure and ground state.", "The crystal lies 32 meV per atom above another structure of this formula, a measured one (COD 1527491) in space group Pbcm."]}, "run_times": {"this_property": ["HSE06 single point with band energies (10 atoms, 64 k-points, bands at 3 k-points): 18 s on 16 vCPUs (Intel Xeon).", "r²SCAN single point with independent-particle optics (10 atoms, 100 k-points, 50-point k-mesh for the optics, 88 bands, k·p interpolation between the k-points): 33 s on 4 vCPUs (Intel Xeon).", "r²SCAN single point with independent-particle optics (10 atoms, 100 k-points, 1 k-point for the optics, 29 empty bands): 21 s on 4 vCPUs (Intel Xeon).", "Together these used 8.4 vCPU-minutes."]}}